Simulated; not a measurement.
{"formula": "Cs2NaC6N9", "space_group": "P6_3/m", "property": "refractive index and optical absorption", "method": {"name": "r²SCAN by independent particles, moved to HSE06's gap, without excitons, local fields, phonons or spin–orbit coupling", "program": "dft", "known_error": "In our tests on 54 crystals with direct gaps over 1.2 eV, it missed the refractive index measured below the gap by 3% on average, while Abbe numbers were about a quarter too high, and absorption near the edge was often only half the measured."}, "notes": ["Local fields, which are strong in a molecule or a molecular ion, would lower the index most along its bonds, and can halve the birefringence.", "The remaining notes are on the crystal's structure and ground state.", "The gap in r²SCAN is typically 20 to 30% too narrow, by our tests."], "values": {"refractive_index_at_long_wavelengths": 1.69, "electronic_permittivity": 2.86, "refractive_index_at_589_nm": 1.72, "refractive_index_at_589_nm_by_polarisation": {"across c": 1.53, "along c": 2.04}, "birefringence_at_long_wavelengths": 0.476, "birefringence_at_589_nm": 0.516, "abbe_number": 36, "onset_of_direct_absorption_at_1_per_μm_eV": 6.31, "onset_above_band_gap_eV": 0.58, "onset_of_direct_absorption_at_10_per_μm_eV": 6.56, "direct_absorption_at_589_nm_per_μm": 0, "efficiency_of_an_ideal_solar_cell_0.5_μm_thick_by_direct_absorption_percent": 0.0}, "structure": {"cell": {"a": 7.01, "c": 14.721}, "sites": [["Cs", "4f", "1/3", "2/3", 0.0716], ["Na", "2b", 0, 0, 0], ["C", "12i", 0.1442, 0.3403, 0.6726], ["N", "6h", 0.357, 0.2907, 0.25], ["N", "12i", 0.13, 0.8025, 0.5984]], "relaxed_in": "r²SCAN", "starting_structure": "a calculated one from the Materials Project"}, "ground_state": {"method": "r²SCAN", "program": "dft", "energy_above_hull_meV_per_atom": 118, "magnetic_order": "none"}, "notes_on_the_results": {"notes": ["Every transition is moved up by 0.80 eV, which makes the least direct gap 5.75 eV, as in HSE06. That is also its band gap, to within 0.02 eV.", "The transition across r²SCAN's least direct gap, at Γ, is weak: its Kane energy 2|p|²/m is 0.03 eV, as a mean over polarisations (0.04 across c and 0.00 along c). That is summed over the 4 transitions within about 0.03 eV of the lowest. The first transition at that point whose mean Kane energy is 1 eV or more lies 0.83 eV higher.", "Direct absorption that is under 1 per μm, but can still matter in a thick piece, begins at the least direct gap of 5.75 eV.", "The polarisations' onsets lie close together: their spread, from where one reaches 1 per μm to where all do, is 0.07 eV.", "Up to 13 eV, the mean ε₂, smoothed, has peaks of 8.4 at 7.0 eV, 5.4 at 7.8 eV and 2.3 at 9.9 eV.", "The onsets share the error of HSE06's gap. In our tests on crystals other than halides to which it gave 4 to 6 eV, HSE06 missed 14 measured band gaps by 0.4 eV on average, nearly always too narrow, and 28 edges of absorption by as much, either way."]}, "run_times": {"this_property": ["HSE06 single point with band energies (36 atoms, 18 k-points, bands at 2 k-points): 33 s on 16 vCPUs (AMD EPYC).", "r²SCAN single point with independent-particle optics, 2 runs (36 atoms, 32 k-points): 29 s (1 k-point for the optics, 75 empty bands) and 20 min (125 empty bands) on 4 vCPUs (AMD EPYC).", "Together these used 91 vCPU-minutes."]}}